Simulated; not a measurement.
{"formula": "Nb2MoO6", "space_group": "P2/c", "property": "dielectric response", "method": {"name": "r²SCAN+U (U = 2.7 eV on Mo) finite displacements for the vibrations and the Born charges, by forces and Berry phases, and PBEsol+U (U = 4.38 eV on Mo and 3.5 eV on Nb) perturbation theory for the electronic permittivity, at 0 K, in its magnetic order", "program": "dft", "known_error": "In our tests on magnetic insulators, nearly all with a U, PBEsol's electronic permittivity on its own structures was typically 17% above the measured one (17 crystals, whose mean errors ran from 5 to 40%), and in CrN, where it stood in as it does here, both permittivities were about 35% above those of one measured film, but no tested crystal had a moment on a 4d or 5d metal."}, "notes": ["The indices and the reflectance, at normal incidence, hold well below the gap and above the vibrations, and the polarisability is by Clausius and Mossotti's relation. A single permittivity is a mean over directions, and the single index and the reflectance follow from the mean electronic permittivity. The principal indices are listed lowest first, and the birefringence is their spread.", "Tensors have x along a and y in the plane of a and b, and a Born tensor is that of the atom at its site's listed position, with a row for each direction of the field. An element's sites are numbered in the structure's order.", "The listed frequencies are harmonic, at Γ and transverse, with each degenerate set given once. Stability away from Γ wasn't calculated.", "The remaining notes are on the crystal's structure and ground state.", "The gap in r²SCAN+U may be too narrow, but a U on Mo or W can also open a gap in a crystal that is really a metal.", "r²SCAN+U can choose the wrong magnetic order, or give one to a crystal that really has none."], "caution": "Some of these results are doubtful; see the notes after them.", "values": {"static_permittivity": 33.2, "electronic_permittivity": 12.7, "ionic_permittivity": 20.4, "refractive_index": 3.57, "principal_refractive_indices": [2.526, 2.871, 4.859], "birefringence": 2.333, "reflectance_below_the_gap": 0.316, "electronic_polarisability_Å3_per_formula_unit": 20.4, "static_permittivity_tensor": [[13.3, 0, 0], [0, 26.2, 0], [0, 0, 60.1]], "electronic_permittivity_tensor": [[6.54, 0, -1.67], [0, 8.24, 0], [-1.67, 0, 23.4]], "born_charges_e": [{"site": "Nb1", "mean": 3.86, "tensor": [[3.26, 0, 0.51], [0, 4.13, 0], [0.03, 0, 4.18]]}, {"site": "Nb2", "mean": 7.24, "tensor": [[4.94, 0, 0.06], [0, 8.95, 0], [-0.47, 0, 7.84]]}, {"site": "Mo", "mean": 3.82, "tensor": [[4.38, 0, -0.03], [0, 3.58, 0], [-0.02, 0, 3.5]]}, {"site": "O1", "mean": -2.71, "tensor": [[-2.09, 0.45, -1.26], [0.4, -3.59, 0.1], [-1.22, -0.2, -2.46]]}, {"site": "O2", "mean": -3.04, "tensor": [[-2.3, 1.1, 0.75], [1.17, -3.28, 0.98], [0.79, 0.69, -3.54]]}, {"site": "O3", "mean": -1.7, "tensor": [[-1.9, -1.34, 0.25], [-0.78, -1.46, 0.44], [0.66, 0.71, -1.75]]}], "infrared_active_frequencies_cm-1": [80, 136, 204, 221, 233, 238, 247, 269, 288, 301, 306, 364, 379, 399, 409, 423, 452, 489, 522, 548, 597, 611, 678, 725], "permittivity_that_each_adds": [3.32, 0.91, 5.11, 0.04, 0.43, 0.09, 1.0, 1.27, 0.44, 2.55, 0.56, 0.3, 0.13, 0.36, 0.63, 0.28, 0.75, 1.25, 0.13, 0.4, 0.23, 0.25, 0.0, 0.01], "other_optical_frequencies_cm-1": [40, 129, 159, 163, 215, 234, 254, 257, 260, 307, 319, 321, 349, 364, 386, 397, 409, 457, 465, 480, 509, 557, 581, 602, 624, 664, 721], "highest_polar_longitudinal_frequency_cm-1": 733}, "structure": {"cell": {"a": 4.603, "b": 9.051, "c": 5.152, "beta": 90.23}, "sites": [["Nb", "2e", 0, 0.0673, 0.25], ["Nb", "2e", 0, 0.4071, 0.25], ["Mo", "2f", 0.5, 0.7454, 0.25], ["O", "4g", 0.229, 0.2511, 0.4075], ["O", "4g", 0.2323, 0.4279, 0.9251], ["O", "4g", 0.2465, 0.0845, 0.9141]], "relaxed_in": "r²SCAN+U (U = 2.7 eV on Mo)", "starting_structure": "a calculated one from the Alexandria database"}, "ground_state": {"method": "r²SCAN+U", "program": "dft", "energy_above_hull_meV_per_atom": 71, "magnetic_order": "antiferromagnetic", "kind_of_order_is_decided_in_this_method": false}, "notes_on_the_results": {"notes": ["Perturbation theory here doesn't take r²SCAN with spin, so the electronic permittivity is PBEsol+U's, on the same structure. HSE06 gave no electronic permittivity. The electrons settled in another magnetic state. So PBEsol stood in for HSE06, with a U of 4.38 eV on Mo and 3.5 eV on Nb. In our tests PBEsol+U's value was 8 to 34% above HSE06's in seven magnets, and 81% in one with a narrow gap, so it doesn't compare well with another crystal's in HSE06.", "Of the 20.4 that the ions add to the mean permittivity, 5.11 comes from the vibration at 204 cm⁻¹ (kinetic energy 57% O and 36% Nb), 3.32 from that at 80 cm⁻¹ (91% Nb) and 2.55 from that at 301 cm⁻¹ (69% O, 18% Nb and 13% Mo). The polar vibrations' mean frequency, weighted by what each adds and taken over inverse squares, is 161 cm⁻¹.", "The lowest optical vibration's kinetic energy is 90% Nb, and the highest one's 96% O.", "With so narrow a gap the electronic permittivity can be far off.", "The structure's symmetry forbids piezoelectricity.", "For comparison, the crystal was relaxed again and calculated wholly in PBEsol, with a U of 4.38 eV on Mo and 3.5 eV on Nb. Its volume there is 0.7% smaller. Its gap on the k-mesh is then 0.88 eV. That gives a mean electronic permittivity of 12.11 and a static one of 32.3, with the lowest vibration at 64 cm⁻¹. That relaxation, and any run in PBEsol with phonons or Berry phases, count in this record's times, but not in its values.", "The remaining notes are on the crystal's structure and ground state.", "The crystal's relaxation began in space group P-31m with 9 atoms in the primitive cell, and didn't keep that symmetry.", "The lowest calculated mixture of competing phases rests on the fitted energy of Mo, with which that metal's compounds are usually off by 0.1 eV for each of its atoms, and seldom by over 0.3. Alloys and other metal-rich compounds of Mo are left out in r²SCAN+U, and one of them might lower the mixture.", "The magnetic order is undecided, since the lowest states are too close to rank with confidence.", "Against the structure on which the magnetic orders were first compared, the lowest one's relaxation strains the crystal by up to 1.0% and shifts atoms by up to 0.14 Å."]}, "run_times": {"this_property": ["r²SCAN+U finite-difference Γ-point phonons with their ground state (36 atoms, 80 k-points, spin-polarised): 36 min on 16 vCPUs (Intel Xeon).", "r²SCAN+U single point with Berry-phase polarisation, 28 runs (36 atoms, 112 k-points, spin-polarised): 54 s to 4.1 min each on 16 vCPUs (Intel Xeon), summing to 74 min.", "HSE06 single point (36 atoms, 20 k-points, spin-polarised): 2.8 min on 16 vCPUs (Intel Xeon).", "HSE06 DFPT permittivity and Born charges with their ground state (36 atoms, 20 k-points, spin-polarised): 68 min on 32 vCPUs (Intel Xeon).", "PBEsol+U single point (36 atoms, 24 k-points, spin-polarised): 25 s on 4 vCPUs (AMD EPYC).", "PBEsol+U single point (36 atoms, 128 k-points, spin-polarised): 3 s on one H100 GPU.", "PBEsol+U single point, 2 runs (36 atoms, 80 k-points, spin-polarised): 25 to 55 s each on 16 vCPUs (Intel Xeon).", "PBEsol+U single point with band energies, 6 runs (36 atoms, 80 k-points, spin-polarised): from 36 s (bands at 15 k-points) to 2.3 min (bands at 119 k-points) on 16 vCPUs (Intel Xeon), summing to 7.8 min.", "PBEsol+U DFPT permittivity and Born charges with their ground state (36 atoms, 48 k-points, further k-points of its own for the field's response, spin-polarised): 5.5 min on 16 vCPUs (Intel Xeon).", "PBEsol+U relaxation (36 atoms, 48 k-points, spin-polarised, 10 steps): 2.2 min on 4 vCPUs (Intel Xeon 6975P-C).", "PBEsol+U DFPT Γ-point phonons, permittivity and Born charges with their ground state (36 atoms, 72 k-points, further k-points of its own for the field's response, spin-polarised): 8.3 min on 16 vCPUs (AMD EPYC).", "Together these used 73 vCPU-hours and 3 s of an H100."]}}